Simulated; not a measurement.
{"formula": "SiC", "crystal": "3C-SiC", "space_group": "F-43m", "property": "how much a point defect lowers the lattice thermal conductivity", "of": {"defect": "Co on Si's site", "site": "4a (0, 0, 0)", "charge": 0, "unpaired_electrons": 1, "guest's_distance_from_that_site_in_r²SCAN_Å": 0.03, "masses_amu": {"Co": 58.9, "Si": 28.1}, "1e20_per_cm3_as_percent_of_the_atoms": 0.1}, "series": ["Defects on Si's site in 3C-SiC, at a charge of 0, as scatterers of heat", "Co on Si's site in 3C-SiC, at each charge, as a scatterer of heat", "Co on Si's site in different crystals, at a charge of 0, as a scatterer of heat"], "method": {"programs": "VASP 6.6.1 for the forces, phono3py 4.13 for three-phonon scattering and the Boltzmann equation, FourPhonon 1.3 for four-phonon scattering, and our own scripts for the sum over the three lowest branches, isotope scattering (by Tamura's formula), relaxations, force constants and T-matrix", "steps": ["The defect's spin and starting structure were taken from a separate search of ours in VASP, among several structures. By that search's energies in r²SCAN, set against HSE06's band edges, this is its stable charge for Fermi levels from 1.41 to 1.84 eV above the valence-band top, in a gap of 2.23 eV.", "It was relaxed in r²SCAN in supercells of 64 and 216 sites, and from r²SCAN's structure in HSE06 and in PBEsol in 64, each at that method's own lattice constants, with its spin held. Its distances and stretching constants are given for the large supercell in r²SCAN, and for the small one in the other two. ", "In each of those, force constants were calculated for the guest and its first neighbours, and for any far-moved or spin-bearing atoms and their neighbours, by moves of ±0.02 Å, with symmetry used for equivalent atoms. In r²SCAN's small supercell that was done for the nearest 17 atoms, out to about the second neighbours, and every method takes the outer ones' part from there. HSE06 and PBEsol take the change from the small supercell to the large one from r²SCAN. Further out, to about 8 Å, the change in the force constants comes from the defect's strain and the pure crystal's third-order constants.", "Each phonon's rate of scattering is the T-matrix's, which holds to all orders for one defect in an endless crystal (after Mingo and others, 2010). It's averaged over the defect's orientations, multiplied by the concentration, and added to the phonon's other rates. A rate that is given for a frequency is a weighted mean over the phonons within about 12% of it, each scaled to it as the fourth power (or within about 20% and as the square, for the pure crystal's). So near a sharp resonance it can be far from the rate at that very frequency. Mass and bonds interfere, so their separate parts don't add up to the whole. A resonance here is a frequency at which one scattering channel's phase shift rises through an odd multiple of π/2, where that channel scatters as strongly as it can. It may be sharp or very broad, and is counted only if the shift goes on by at least 0.1π before it falls back. The shifts are found with the crystal's spectrum smoothed over about 0.2% of its highest frequency, so a resonance that needs a sharper feature of that spectrum, such as a flat band's edge, isn't counted. In 200 tests on coarser grids of frequencies and wavevectors, 96% gave the same result within 3%. In the others the lowest resonance moved by up to 60%, or was found on only one grid.", "The pure crystal was relaxed in each method, at 0 K and with no thermal expansion. HSE06's was relaxed in r²SCAN with the hybrid's change in the forces and stress added, as found in a supercell of 64 atoms.", "Its harmonic force constants come from moving each atom by ±0.02 Å, in r²SCAN in a supercell of 216 atoms. HSE06's and PBEsol's are those, plus the method's own difference from r²SCAN in 64 atoms. Each supercell has one k-point, away from Γ, and a cutoff of 420 eV. The dipoles' long-range part has VASP's Born charges in PBEsol, and the electronic permittivity in r²SCAN from our DFT code. It's multiplied by 1.02 in HSE06 and 0.92 in PBEsol, as fitted to their distant force constants.", "Its third- and fourth-order constants were fitted to the forces in small, randomly shaken supercells, in r²SCAN and in PBEsol. HSE06 has no fit of its own. It takes r²SCAN's, with the third order multiplied by 1.02, the ratio of the two methods' cubic forces in one shaken supercell.", "The conductivity is the lattice's alone, with three-phonon, four-phonon and natural isotope scattering, and is a mean over directions unless one is named. Relaxation times were summed over a mesh of 29,791 wavevectors, except in the three lowest branches, which our own script summed over 6,000 distinct ones that crowd towards Γ. There the three- and four-phonon rates are interpolated, with the three-phonon ones near Γ calculated on meshes two and four times as fine. For longer waves than were calculated, both are taken to fall as the square of the frequency. What the full solution of the Boltzmann equation adds to the relaxation times' result was taken from a mesh of 9,261 wavevectors, and the tunnelling between branches was added."], "known_error": "This method missed our pass mark against measurements at 300 K. For 11 impurities that give few free carriers, r²SCAN's added thermal resistivity is typically off by a factor of 1.6, either way, where the mark was 1.5. The worst three are off by 2.5 to 3, and the conductivity itself typically by 22%. Of 21 pairs of their samples that differ clearly, 15 are in the right order. A twelfth impurity gave no result. The change in the force constants is cut off beyond the nearest atoms, in every method alike. Against r²SCAN's own forces for a frozen sound wave, on ten dopants, that put the bonds' part of the scattering off by about 10% in the middle of the acoustic band, and by a typical factor of 1.5 (2.7 at worst) at the lowest frequencies tested, either way. Against published calculations of 12 defects, r²SCAN's added resistivity is within 40% for nine. For three shallow dopants it's about two to four times smaller than theirs, which we haven't explained."}, "results": {"r²SCAN": {"mean_conductivity_at_300_K_W_per_m_K": {"pure": 477, "1e17 per cm³": 451, "1e18 per cm³": 385, "1e19 per cm³": 241, "1e20 per cm³": 82.9, "1e21 per cm³": 15.1}, "defects_per_cm3_that_lower_it_by": {"a tenth": 2.9e+17, "half": 1e+19}, "with_1e20_defects_per_cm3": {"fall_at_300_K_percent": 83, "added_thermal_resistivity_at_300_K_m_K_per_kW": 10, "conductivity_at_300_K_with_part_of_the_scattering_W_per_m_K": {"the change of mass alone": 285, "the change of the bonds alone": 103}, "other_conductivities_W_per_m_K": {"at 200 K": {"pure": 921, "with_defects": 84.3}, "at 400 K": {"pure": 317, "with_defects": 76.0}, "at 600 K": {"pure": 190, "with_defects": 62.5}, "with boundaries that limit free paths to 20 nm, at 300 K": {"pure": 37.9, "with_defects": 27.6}, "with boundaries that limit free paths to 100 nm, at 300 K": {"pure": 115, "with_defects": 53.9}, "with boundaries that limit free paths to 1000 nm, at 300 K": {"pure": 282, "with_defects": 72.2}}, "below_which_half_of_the_heat_is_carried_by_relaxation_times_at_300_K": {"frequency_THz": {"pure": 5.7}, "free_path_nm": {"pure": 470}}, "mean_scattering_rates_of_phonons_at_300_K_per_ns": {"2 THz": {"by_the_defects": 2400, "by_their_mass_alone": 0.087, "by_their_bonds_alone": 1900, "in_the_pure_crystal": 1.9}, "3 THz": {"by_the_defects": 360, "by_their_mass_alone": 0.53, "by_their_bonds_alone": 470, "in_the_pure_crystal": 9.2}, "4 THz": {"by_the_defects": 190, "by_their_mass_alone": 2.2, "by_their_bonds_alone": 230, "in_the_pure_crystal": 8.1}, "6 THz": {"by_the_defects": 230, "by_their_mass_alone": 30, "by_their_bonds_alone": 140, "in_the_pure_crystal": 25}, "8 THz": {"by_the_defects": 170, "by_their_mass_alone": 110, "by_their_bonds_alone": 110, "in_the_pure_crystal": 28}, "12 THz": {"by_the_defects": 88, "by_their_mass_alone": 43, "by_their_bonds_alone": 64, "in_the_pure_crystal": 100}}}, "lowest_resonance": {"frequency_THz": 2.1}, "the_guest's_neighbours": [{"to": "3 C", "distance_Å": 1.92, "stretching_constant_eV_per_Å2": 8.5}, {"to": "1 C", "distance_Å": 1.93, "stretching_constant_eV_per_Å2": 7.9}], "Si's_neighbours_in_the_pure_crystal": [{"to": "4 C", "distance_Å": 1.89, "stretching_constant_eV_per_Å2": 10.0}], "principal_stiffnesses_against_moving_that_atom_alone_eV_per_Å2": {"Co": [18.4, 18.4, 18.7], "Si in the pure crystal": [26.3, 26.3, 26.3]}}, "HSE06": {"mean_conductivity_at_300_K_W_per_m_K": {"pure": 517, "1e17 per cm³": 501, "1e18 per cm³": 435, "1e19 per cm³": 270, "1e20 per cm³": 89.8, "1e21 per cm³": 16.6}, "defects_per_cm3_that_lower_it_by": {"a tenth": 4.9e+17, "half": 1.1e+19}, "with_1e20_defects_per_cm3": {"fall_at_300_K_percent": 83, "added_thermal_resistivity_at_300_K_m_K_per_kW": 9.2, "conductivity_at_300_K_with_part_of_the_scattering_W_per_m_K": {"the change of mass alone": 301, "the change of the bonds alone": 109}, "other_conductivities_W_per_m_K": {"at 200 K": {"pure": 986, "with_defects": 93.6}, "at 400 K": {"pure": 344, "with_defects": 82.4}, "at 600 K": {"pure": 207, "with_defects": 68.5}, "with boundaries that limit free paths to 20 nm, at 300 K": {"pure": 39.1, "with_defects": 27.9}, "with boundaries that limit free paths to 100 nm, at 300 K": {"pure": 121, "with_defects": 54.2}, "with boundaries that limit free paths to 1000 nm, at 300 K": {"pure": 305, "with_defects": 72.8}}, "below_which_half_of_the_heat_is_carried_by_relaxation_times_at_300_K": {"frequency_THz": {"pure": 5.8}, "free_path_nm": {"pure": 510}}, "mean_scattering_rates_of_phonons_at_300_K_per_ns": {"2 THz": {"by_the_defects": 220, "by_their_mass_alone": 0.087, "by_their_bonds_alone": 180, "in_the_pure_crystal": 1.9}, "3 THz": {"by_the_defects": 970, "by_their_mass_alone": 0.53, "by_their_bonds_alone": 1200, "in_the_pure_crystal": 8.5}, "4 THz": {"by_the_defects": 280, "by_their_mass_alone": 2.2, "by_their_bonds_alone": 350, "in_the_pure_crystal": 7.4}, "6 THz": {"by_the_defects": 250, "by_their_mass_alone": 30, "by_their_bonds_alone": 150, "in_the_pure_crystal": 22}, "8 THz": {"by_the_defects": 170, "by_their_mass_alone": 110, "by_their_bonds_alone": 110, "in_the_pure_crystal": 28}, "12 THz": {"by_the_defects": 95, "by_their_mass_alone": 43, "by_their_bonds_alone": 68, "in_the_pure_crystal": 91}}}, "lowest_resonance": {"frequency_THz": 2.6}, "the_guest's_neighbours": [{"to": "3 C", "distance_Å": 1.93, "stretching_constant_eV_per_Å2": 7.2}, {"to": "1 C", "distance_Å": 1.94, "stretching_constant_eV_per_Å2": 8.6}], "Si's_neighbours_in_the_pure_crystal": [{"to": "4 C", "distance_Å": 1.88, "stretching_constant_eV_per_Å2": 10.5}], "principal_stiffnesses_against_moving_that_atom_alone_eV_per_Å2": {"Co": [17.3, 17.3, 18.8], "Si in the pure crystal": [27.0, 27.0, 27.0]}}, "PBEsol": {"mean_conductivity_at_300_K_W_per_m_K": {"pure": 463, "1e17 per cm³": 445, "1e18 per cm³": 382, "1e19 per cm³": 237, "1e20 per cm³": 77.2, "1e21 per cm³": 12.1}, "defects_per_cm3_that_lower_it_by": {"a tenth": 4e+17, "half": 1.1e+19}, "with_1e20_defects_per_cm3": {"fall_at_300_K_percent": 83, "added_thermal_resistivity_at_300_K_m_K_per_kW": 11, "conductivity_at_300_K_with_part_of_the_scattering_W_per_m_K": {"the change of mass alone": 274, "the change of the bonds alone": 96.3}, "other_conductivities_W_per_m_K": {"at 200 K": {"pure": 892, "with_defects": 73.2}, "at 400 K": {"pure": 306, "with_defects": 71.9}, "at 600 K": {"pure": 182, "with_defects": 59.8}, "with boundaries that limit free paths to 20 nm, at 300 K": {"pure": 37.5, "with_defects": 27.3}, "with boundaries that limit free paths to 100 nm, at 300 K": {"pure": 113, "with_defects": 53.6}, "with boundaries that limit free paths to 1000 nm, at 300 K": {"pure": 279, "with_defects": 73.2}}, "below_which_half_of_the_heat_is_carried_by_relaxation_times_at_300_K": {"frequency_THz": {"pure": 5.5}, "free_path_nm": {"pure": 510}}, "mean_scattering_rates_of_phonons_at_300_K_per_ns": {"2 THz": {"by_the_defects": 130, "by_their_mass_alone": 0.1, "by_their_bonds_alone": 140, "in_the_pure_crystal": 2.6}, "3 THz": {"by_the_defects": 120, "by_their_mass_alone": 0.63, "by_their_bonds_alone": 140, "in_the_pure_crystal": 8.7}, "4 THz": {"by_the_defects": 120, "by_their_mass_alone": 2.8, "by_their_bonds_alone": 130, "in_the_pure_crystal": 7.2}, "6 THz": {"by_the_defects": 260, "by_their_mass_alone": 42, "by_their_bonds_alone": 110, "in_the_pure_crystal": 25}, "8 THz": {"by_the_defects": 150, "by_their_mass_alone": 90, "by_their_bonds_alone": 110, "in_the_pure_crystal": 32}, "12 THz": {"by_the_defects": 98, "by_their_mass_alone": 40, "by_their_bonds_alone": 71, "in_the_pure_crystal": 100}}}, "lowest_resonance": {"frequency_THz": 0.22}, "the_guest's_neighbours": [{"to": "4 C", "distance_Å": 1.9, "stretching_constant_eV_per_Å2": 8.1}], "Si's_neighbours_in_the_pure_crystal": [{"to": "4 C", "distance_Å": 1.89, "stretching_constant_eV_per_Å2": 10.1}], "principal_stiffnesses_against_moving_that_atom_alone_eV_per_Å2": {"Co": [17.7, 17.8, 17.8], "Si in the pure crystal": [25.2, 25.2, 25.2]}}}, "agreement": "At 300 K, 1e20 of these defects per cm³ lower the mean conductivity by 83% in r²SCAN, 83% in HSE06 and 83% in PBEsol. So the methods agree closely on the added resistivity, whose largest value is 1.17 times the smallest. Beside that of the Si that it replaces, the guest's mean stiffness is 30% lower in r²SCAN, 34% lower in HSE06 and 30% lower in PBEsol. In every method the change of the bonds alone scatters more than that of mass. The lowest resonance is at 2.1 THz in r²SCAN, 2.6 THz in HSE06 and 0.22 THz in PBEsol.", "structure": {"host": {"cell_in_Å": {"r²SCAN": {"a": 4.354}, "HSE06": {"a": 4.344}, "PBEsol": {"a": 4.358}}, "sites_in_r²SCAN": [["Si", "4a", 0.0, 0.0, 0.0], ["C", "4c", 0.25, 0.25, 0.25]], "starting_structure": "a measured one from the Crystallography Open Database"}, "the_guest's_place_in_r²SCAN_as_fractions_of_the_cell": [0.995, 0.996, 0.005], "nearby_atoms_in_r²SCAN_in_Å_from_the_guest_with_x_along_a_and_y_in_the_plane_of_a_and_b": [["Co", 0.0, 0.0, 0.0], ["C", 1.13, 1.13, 1.05], ["C", -1.06, 1.13, -1.13], ["C", 1.13, -1.06, -1.13], ["C", -1.11, -1.12, 1.11], ["Si", -2.16, -2.16, -0.01], ["Si", 0.01, -2.16, 2.16], ["Si", -2.16, 0.01, 2.16], ["Si", -2.15, 0.0, -2.19], ["Si", 2.19, 0.0, 2.15], ["Si", 2.19, -2.15, 0.0], ["Si", 0.0, -2.15, -2.19], ["Si", -2.15, 2.19, 0.0], ["Si", 0.0, 2.19, 2.15], ["Si", 2.2, 2.2, -0.04], ["Si", 0.04, 2.2, -2.2], ["Si", 2.2, 0.04, -2.2]]}, "notes": {"on all the methods": ["These values are for this defect alone, spread at random, with no clusters or precipitates. The higher concentrations may be far more than the crystal can dissolve.", "Scattering by the defect's spin, or by its hopping between equivalent distortions, is left out.", "Spin–orbit coupling is left out.", "In r²SCAN, the added resistivity at 1e20 per cm³ changes by 6.7% without the finest mesh of wavevectors, by relaxation times, and by 1.5% if the second neighbours' own force constants come from the strain alone.", "The pure crystal's own force constants and scattering rates were calculated once beforehand, in 93 core-hours, which the runs below leave out."], "on r²SCAN": ["One distortion of the atoms around the defect is nearly unstable, with 4.9% of its stiffness in the pure crystal. Small errors in the force constants then matter much, so these values are rough."], "on PBEsol": ["An atom beside the defect is held so loosely that it would move by 0.96 Å (root mean square) along its softest direction at 300 K, against 0.05 Å in the pure crystal. Harmonic force constants describe that poorly, so these values are rough."]}, "run_times": ["r²SCAN relaxation in VASP, 2 runs (64 to 216 atoms): 599 to 1,694 s each on 32 vCPUs (AMD EPYC).", "r²SCAN relaxation in VASP, 2 runs (64 atoms): 116 to 674 s each on 16 vCPUs (AMD EPYC, Intel Xeon).", "r²SCAN force constants in VASP (64 atoms): 4,941 s on 16 vCPUs (AMD EPYC).", "the change in the force constants, and the supercell's stability, 4 runs: 1 to 2 s each on 4 vCPUs (AMD EPYC, Intel Xeon).", "r²SCAN force constants in VASP, 3 runs (216 atoms): 1,910 to 3,322 s each on 32 vCPUs (AMD EPYC, Intel Xeon).", "the T-matrix, and the Boltzmann equation in phono3py, 3 runs: 280 to 487 s each on 16 vCPUs (AMD EPYC, Intel Xeon).", "the scattering's phase shifts, for any resonances, 3 runs: 86 to 115 s each on 16 vCPUs (AMD EPYC).", "HSE06 relaxation in VASP (64 atoms): 1,305 s on 16 vCPUs (AMD EPYC).", "HSE06 single point, with the orbitals' phases, in VASP (64 atoms): 1,339 s on 16 vCPUs (AMD EPYC).", "HSE06 force constants in VASP (64 atoms): 7,068 s on 16 vCPUs (AMD EPYC).", "PBEsol relaxation in VASP (64 atoms): 94 s on 16 vCPUs (Intel Xeon).", "PBEsol force constants in VASP (64 atoms): 442 s on 16 vCPUs (AMD EPYC)."]}